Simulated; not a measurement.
{"formula": "TaVO4", "space_group": "Cmmm", "property": "relaxed structure and formation energy", "method": {"name": "r²SCAN+U (U = 1 eV on V)", "program": "dft", "known_error": "On oxides and halides with a U in our tests, it missed measured formation enthalpies by 0.03 eV per atom and volumes by 1% on average. Its competing phases and elements may have used one too. Put on one zero, their energies agreed within 0.13 meV per atom in nine of ten, but about one magnetic run in fifty ended in another state."}, "notes": ["A learned potential took the relaxation's first steps, and DFT finished it. No distortion of lower symmetry was looked for, except any that an order of spins or orbitals brings, so the crystal may be unstable against one.", "The values with spin–orbit coupling rest on a further run, with no atom moved and the spins started along c. All the others leave it out.", "The hull is built from a list of measured and predicted phases of these elements, in the same method. Most of those were relaxed by a learned potential and then loosely by DFT, which in a few left the potential's cell as it was.", "The energies of the metals with a U, and of O₂, F₂ and Cl₂, each have a shift that is fitted to measured formation enthalpies.", "A label such as O1 counts that element's sites, in the structure's order.", "The formation energy is relative to bcc Ta, V's fitted energy and O₂'s fitted energy.", "Its gap is called direct or indirect in the zone of the magnetic cell, which is twice as large as the crystal's primitive cell and folds its bands.", "In our tests on oxides, the gap in r²SCAN with a U missed measured ones by 0.5 eV on average, and was about as often too wide as too narrow.", "r²SCAN+U can choose the wrong magnetic order, or give one to a crystal that really has none.", "With a U, an order of the d orbitals can distort a crystal far more than it really does."], "caution": "Some of these results are doubtful; see the notes after them.", "values": {"formation_energy_eV_per_atom": -2.92, "energy_above_hull_meV_per_atom": 39, "band_gap_eV": 1.09, "gap_is_direct": false, "least_direct_gap_eV": 1.43, "density_g_per_cm3": 7.36, "volume_Å3_per_atom": 11.12, "magnetic_order": "antiferromagnetic", "kind_of_order_is_decided_in_this_method": true, "net_moment_μB_per_formula_unit": 0.0, "formation_energy_with_spin_orbit_eV_per_atom": -2.918, "band_gap_with_spin_orbit_eV": 1.09, "dimensions_of_bonding": 3, "is_polar": false, "nearest_neighbours_Å": {"Ta–O": 1.96, "V–O": 2.01}, "neighbours": {"Ta": "6 O (2 at 1.96 and 4 at 2.00 Å) [TaO₆ octahedron, angles 80 to 100°]", "V": "6 O (4 at 2.01 and 2 at 2.05 Å) [VO₆ octahedron, angles 81 to 99°]", "O1": "1 Ta at 1.96 Å and 2 V at 2.01 Å", "O2": "2 Ta at 2.00 Å and 1 V at 2.05 Å"}, "shortest_distances_of_other_pairs_Å": {"Ta–Ta": 3.06, "V–V": 3.06, "Ta–V": 3.61}, "lowest_mixture_of_other_formulas": [{"formula": "Ta2O5", "space_group": "C2/c", "share_of_atoms": 0.583, "formation_energy_eV_per_atom": -3.196, "structure_is_by_analogy": true}, {"formula": "V2O3", "space_group": "C2/c", "share_of_atoms": 0.417, "formation_energy_eV_per_atom": -2.517, "structure_is_from": "the Materials Project"}], "energy_above_that_mixture_meV_per_atom": -7}, "structure": {"cell": {"a": 6.534, "b": 6.668, "c": 3.062}, "sites": [["Ta", "2a", 0, 0, 0], ["V", "2c", 0.5, 0, 0.5], ["O", "4g", 0.3003, 0, 0], ["O", "4j", 0, 0.193, 0.5]], "relaxed_in": "r²SCAN+U (U = 1 eV on V)", "before_relaxation": {"source": "a calculated one from the Materials Project", "space_group": "C2/m", "cell": {"a": 9.157, "b": 6.638, "c": 9.157, "beta": 95.32}, "sites": [["Ta", "2a", 0, 0, 0], ["Ta", "2d", 0, 0.5, 0.5], ["Ta", "4i", 0.249, 0, 0.2508], ["V", "4i", 0.1267, 0, 0.6266], ["V", "4i", 0.3797, 0, 0.8793], ["O", "4g", 0, 0.2974, 0], ["O", "4h", 0, 0.2015, 0.5], ["O", "4i", 0.0258, 0, 0.2208], ["O", "4i", 0.2203, 0, 0.0298], ["O", "4i", 0.2782, 0, 0.4726], ["O", "4i", 0.4684, 0, 0.2788], ["O", "8j", 0.2457, 0.2984, 0.2468]]}}, "notes_on_the_results": {"notes": ["The crystal's relaxation began in space group C2/m with 24 atoms in the primitive cell, and ended within 0.03 Å of the higher symmetry of space group Cmmm.", "Through its 6 O, Ta shares edges with 2 Ta, and corners with 8 V. Through its 6 O, V shares edges with 2 V, and corners with 8 Ta.", "The crystal lies 39 meV per atom above another structure of this formula, one from the Materials Project in space group I4_1md. That structure has a formation energy of −2.959 eV per atom and 11.1 Å³ per atom, and is listed with 12 atoms in its primitive cell. On its own mesh of k-points, that structure's gap is 1.3 eV in r²SCAN+U (a full calculation may find another magnetic order, and a gap that differs by about 1 eV).", "Occupations of the d shells' natural orbitals, out of 1 for each spin, with U = 1 eV on V: V, majority 0.97 × 2, 0.25, 0.22, 0.13 and minority 0.22, 0.19, 0.09, 0.07 × 2.", "The electrons with a U may settle in several states, and this is the lowest that a search found in this cell. The orbitals with a U have less symmetry than the starting structure, and the atoms were free to follow."]}, "run_times": {"relaxation_and_ground_state": ["The learned potential PET-OMat, first guess at the structure, which DFT may not use (24 atoms): 12 s on 4 vCPUs (AMD EPYC).", "r²SCAN+U single point, 2 runs (24 atoms, 32 k-points, spin-polarised): 34 to 44 s each on 4 vCPUs (AMD EPYC).", "r²SCAN+U single point, 19 runs: from 9 s (24 atoms, 60 k-points, light settings) to 3.5 min (48 atoms, 72 k-points, spin-polarised) on 16 vCPUs (AMD EPYC), summing to 12 min.", "r²SCAN+U search for the lowest filling of the orbitals, 2 runs (24 atoms, spin-polarised, light settings): 9.0 min (12 k-points) and 13 min (16 k-points) on 4 vCPUs (AMD EPYC).", "r²SCAN+U search for the lowest filling of the orbitals (48 atoms, 8 k-points, spin-polarised, light settings): 27 s on 16 vCPUs (AMD EPYC).", "r²SCAN+U relaxation, 6 runs (spin-polarised): from 36 s (24 atoms, 90 k-points, 3 steps) to 92 s (48 atoms, 16 k-points, 8 steps) on 16 vCPUs (AMD EPYC), summing to 6.4 min.", "r²SCAN+U single point with band energies, 3 runs (12 atoms, 270 k-points, spin-polarised): from 11 s (bands at 10 k-points) to 19 s (bands at 158 k-points) on 16 vCPUs (AMD EPYC), summing to 45 s.", "r²SCAN+U single point with band energies (12 atoms, 60 k-points, bands at 13 k-points, spin-polarised): 23 s on 4 vCPUs (AMD EPYC).", "r²SCAN+U+SOC single point with band energies (12 atoms, 60 k-points, bands at 13 k-points): 46 s on 16 vCPUs (AMD EPYC).", "Together these used 7.1 vCPU-hours."]}}